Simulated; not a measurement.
{"series": "Capture at the levels of Li_Ga–Li_Ga in β-Ga₂O₃", "what_changes": "the charge", "about": "These values are gathered from the members' own records, and the series may have further members that aren't given here. A pair of members is compared in the methods that have both. The methods disagree on it if two put it in opposite orders, each by more than any stated margin, and it's otherwise too close to tell if one is within that margin. Signs are counted likewise. A percentage is null where the mean size is within the margin. Agreement between methods doesn't show that they're right.", "quantities": [{"quantity": "the level above the valence band, in eV", "methods_and_checks": ["DFT, in supercells of 120 to 224 sites, with the screened hybrid HSE06, r²SCAN with 1/ε∞ of exact exchange (DD-r²SCAN), the middle-range hybrid HISS and plain r²SCAN. Each has its own band edges and its own curves, along the line between the two charges' minima. A small v is a vacancy. HSE06's levels passed their lab check, missing 55 measured ones, mostly in Si, Ge and GaN, by 0.13 eV on average (10% of the gap), while HISS's and r²SCAN's failed it. HSE06's differences within a host missed by 0.14 eV, nearly their own mean size, its only three in oxides were about 0.4 eV too shallow, and no gate oxide or silicon nitride was checked."], "members": [{"member": "(+2/+1)", "note": "It lies on site 1 of Ga's 2 kinds (4 O at a mean 1.84 Å in the crystal) and site 1 of Ga's 2 kinds (4 O at a mean 1.84 Å in the crystal). Its own record has further notes. It's outside the gap in r²SCAN.", "HSE06": 0.81, "DD-r²SCAN": 1.64, "HISS": 1.48, "r²SCAN": 0.0}, {"member": "(+1/0)", "note": "It lies on site 1 of Ga's 2 kinds (4 O at a mean 1.84 Å in the crystal) and site 1 of Ga's 2 kinds (4 O at a mean 1.84 Å in the crystal). Its own record has further notes.", "HSE06": 1.1, "DD-r²SCAN": 1.93, "HISS": 1.77, "r²SCAN": 0.27}, {"member": "(0/-1)", "note": "It lies on site 1 of Ga's 2 kinds (4 O at a mean 1.84 Å in the crystal) and site 1 of Ga's 2 kinds (4 O at a mean 1.84 Å in the crystal). -1 is never the stable charge. Its own record has further notes.", "HSE06": 2.06, "HISS": 2.79, "r²SCAN": 0.89}, {"member": "(-2/-3)", "note": "It lies on site 1 of Ga's 2 kinds (4 O at a mean 1.84 Å in the crystal) and site 2 of Ga's 2 kinds (6 O at a mean 2.00 Å in the crystal). Its own record has further notes. Its -2 is a form that was reached from a neighbouring charge, 0.20 eV (5% of the gap) under the search's, and other members may have such a form uncounted.", "HSE06": 2.36, "DD-r²SCAN": 2.7, "HISS": 2.78, "r²SCAN": 1.31}]}, {"quantity": "the mean of the two charges' relaxation energies, in eV", "methods_and_checks": ["DFT, in supercells of 120 to 224 sites, with the screened hybrid HSE06, r²SCAN with 1/ε∞ of exact exchange (DD-r²SCAN), the middle-range hybrid HISS and plain r²SCAN. Each has its own band edges and its own curves, along the line between the two charges' minima. A small v is a vacancy. These missed their lab check: 20 in HSE06, mostly in GaN, were too large by 0.17 eV on average (53% of their mean), as an offset and not a factor, though changes within a host were good to 28%."], "members": [{"member": "(+2/+1)", "note": "It lies on site 1 of Ga's 2 kinds (4 O at a mean 1.84 Å in the crystal) and site 1 of Ga's 2 kinds (4 O at a mean 1.84 Å in the crystal). Its own record has further notes. HSE06's and r²SCAN's rest on an extended curve.", "HSE06": 1.29, "DD-r²SCAN": 1.45, "HISS": 1.52, "r²SCAN": 0.73}, {"member": "(+1/0)", "note": "It lies on site 1 of Ga's 2 kinds (4 O at a mean 1.84 Å in the crystal) and site 1 of Ga's 2 kinds (4 O at a mean 1.84 Å in the crystal). Its own record has further notes. r²SCAN's rests on an extended curve.", "HSE06": 1.26, "DD-r²SCAN": 1.45, "HISS": 1.52, "r²SCAN": 0.87}, {"member": "(0/-1)", "note": "It lies on site 1 of Ga's 2 kinds (4 O at a mean 1.84 Å in the crystal) and site 1 of Ga's 2 kinds (4 O at a mean 1.84 Å in the crystal). -1 is never the stable charge. Its own record has further notes. HSE06's, DD-r²SCAN's, HISS's and r²SCAN's rest on an extended curve.", "HSE06": 3.22, "DD-r²SCAN": 3.48, "HISS": 3.81, "r²SCAN": 2.41}, {"member": "(-2/-3)", "note": "It lies on site 1 of Ga's 2 kinds (4 O at a mean 1.84 Å in the crystal) and site 2 of Ga's 2 kinds (6 O at a mean 2.00 Å in the crystal). Its own record has further notes. Its -2 is a form that was reached from a neighbouring charge, 0.20 eV (5% of the gap) under the search's, and other members may have such a form uncounted. HSE06's, DD-r²SCAN's, HISS's and r²SCAN's rest on an extended curve.", "HSE06": 3.57, "DD-r²SCAN": 4.09, "HISS": 4.44}]}, {"quantity": "the classical barrier to capturing an electron, in eV, where the level is in the gap and the curves give one under 2.5", "methods_and_checks": ["DFT, in supercells of 120 to 224 sites, with the screened hybrid HSE06, r²SCAN with 1/ε∞ of exact exchange (DD-r²SCAN), the middle-range hybrid HISS and plain r²SCAN. Each has its own band edges and its own curves, along the line between the two charges' minima. A small v is a vacancy. These missed their lab check: half of 16 in HSE06 were 0.12 to 2.3 eV where the measured activation energy is under 0.09, so a high one doesn't show that the real capture is slow."], "members": [{"member": "(+2/+1)", "note": "It lies on site 1 of Ga's 2 kinds (4 O at a mean 1.84 Å in the crystal) and site 1 of Ga's 2 kinds (4 O at a mean 1.84 Å in the crystal). Its own record has further notes. HSE06's, DD-r²SCAN's and HISS's rest on an extended curve."}, {"member": "(+1/0)", "note": "It lies on site 1 of Ga's 2 kinds (4 O at a mean 1.84 Å in the crystal) and site 1 of Ga's 2 kinds (4 O at a mean 1.84 Å in the crystal). Its own record has further notes."}, {"member": "(0/-1)", "note": "It lies on site 1 of Ga's 2 kinds (4 O at a mean 1.84 Å in the crystal) and site 1 of Ga's 2 kinds (4 O at a mean 1.84 Å in the crystal). -1 is never the stable charge. Its own record has further notes. HSE06's is 0.1 to 0.3, by where the extension begins."}, {"member": "(-2/-3)", "note": "It lies on site 1 of Ga's 2 kinds (4 O at a mean 1.84 Å in the crystal) and site 2 of Ga's 2 kinds (6 O at a mean 2.00 Å in the crystal). Its own record has further notes. Its -2 is a form that was reached from a neighbouring charge, 0.20 eV (5% of the gap) under the search's, and other members may have such a form uncounted."}]}, {"quantity": "the classical barrier to capturing a hole, in eV, where the level is in the gap and the curves give one under 2.5", "methods_and_checks": ["DFT, in supercells of 120 to 224 sites, with the screened hybrid HSE06, r²SCAN with 1/ε∞ of exact exchange (DD-r²SCAN), the middle-range hybrid HISS and plain r²SCAN. Each has its own band edges and its own curves, along the line between the two charges' minima. A small v is a vacancy. These missed their lab check: half of 16 in HSE06 were 0.12 to 2.3 eV where the measured activation energy is under 0.09, so a high one doesn't show that the real capture is slow."], "members": [{"member": "(+2/+1)", "note": "It lies on site 1 of Ga's 2 kinds (4 O at a mean 1.84 Å in the crystal) and site 1 of Ga's 2 kinds (4 O at a mean 1.84 Å in the crystal). Its own record has further notes. HSE06's and DD-r²SCAN's rest on an extended curve.", "HSE06": 0.05, "DD-r²SCAN": 0.01, "HISS": 0.0}, {"member": "(+1/0)", "note": "It lies on site 1 of Ga's 2 kinds (4 O at a mean 1.84 Å in the crystal) and site 1 of Ga's 2 kinds (4 O at a mean 1.84 Å in the crystal). Its own record has further notes. HSE06's, DD-r²SCAN's, HISS's and r²SCAN's rest on an extended curve.", "HSE06": 0.01, "DD-r²SCAN": 0.06, "HISS": 0.02, "r²SCAN": 0.06}, {"member": "(0/-1)", "note": "It lies on site 1 of Ga's 2 kinds (4 O at a mean 1.84 Å in the crystal) and site 1 of Ga's 2 kinds (4 O at a mean 1.84 Å in the crystal). -1 is never the stable charge. Its own record has further notes.", "HSE06": 0.06, "DD-r²SCAN": 0.01, "HISS": 0.03}, {"member": "(-2/-3)", "note": "It lies on site 1 of Ga's 2 kinds (4 O at a mean 1.84 Å in the crystal) and site 2 of Ga's 2 kinds (6 O at a mean 2.00 Å in the crystal). Its own record has further notes. Its -2 is a form that was reached from a neighbouring charge, 0.20 eV (5% of the gap) under the search's, and other members may have such a form uncounted.", "HSE06": 0.03, "DD-r²SCAN": 0.04, "r²SCAN": 0.01}]}]}